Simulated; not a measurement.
{"series": "Ni on Si's site in Si, at each charge, as a scatterer of heat", "what_changes": "the charge", "about": "These values are gathered from the members' own records, and the series may have further members that aren't given here. A pair of members is compared in the methods that have both. The methods disagree on it if two put it in opposite orders, each by more than any stated margin, and it's otherwise too close to tell if one is within that margin. Signs are counted likewise. A percentage is null where the mean size is within the margin. Agreement between methods doesn't show that they're right.", "quantities": [{"quantity": "the thermal resistivity that 1e20 defects per cm³ add at 300 K, in m K/kW", "methods_and_checks": ["Each value is from VASP's force constants in that method, our T-matrix for one defect, and phono3py's Boltzmann equation, with our own sum over the three lowest branches. HSE06 and PBEsol take part of their force constants from r²SCAN, so the three aren't independent. Scattering by free carriers is left out, and for dopants that give them the measured added resistivity is typically four times r²SCAN's. For other impurities r²SCAN's is typically off by a factor of 1.6, either way. Both missed our pass mark of 1.5. Defects nearly always lower the conductivity, so the tally of signs says little here."], "members": [{"member": "a charge of 0", "note": "It's rough in r²SCAN, for a reason that its own record gives.", "r²SCAN": 23.5}, {"member": "a charge of −1", "note": "It's rough in r²SCAN and HSE06, for a reason that its own record gives.", "r²SCAN": 18.0, "HSE06": 24.7}]}, {"quantity": "the fall in the conductivity, as a mean over directions, at 300 K with 1e20 defects per cm³, in per cent", "methods_and_checks": ["Each value is from VASP's force constants in that method, our T-matrix for one defect, and phono3py's Boltzmann equation, with our own sum over the three lowest branches. HSE06 and PBEsol take part of their force constants from r²SCAN, so the three aren't independent. Scattering by free carriers is left out, and for dopants that give them the measured added resistivity is typically four times r²SCAN's. For other impurities r²SCAN's is typically off by a factor of 1.6, either way. Both missed our pass mark of 1.5. Defects nearly always lower the conductivity, so the tally of signs says little here."], "members": [{"member": "a charge of 0", "note": "It's rough in r²SCAN, for a reason that its own record gives.", "r²SCAN": 78.9}, {"member": "a charge of −1", "note": "It's rough in r²SCAN and HSE06, for a reason that its own record gives.", "r²SCAN": 74.1, "HSE06": 80.5}]}, {"quantity": "the guest's mean stiffness against being moved alone, as a change in per cent from that of the atom that it replaces", "methods_and_checks": ["Each value is from VASP's force constants in that method, our T-matrix for one defect, and phono3py's Boltzmann equation, with our own sum over the three lowest branches. HSE06 and PBEsol take part of their force constants from r²SCAN, so the three aren't independent. Scattering by free carriers is left out, and for dopants that give them the measured added resistivity is typically four times r²SCAN's. For other impurities r²SCAN's is typically off by a factor of 1.6, either way. Both missed our pass mark of 1.5."], "members": [{"member": "a charge of 0", "note": "It's rough in r²SCAN, for a reason that its own record gives.", "r²SCAN": -15.0}, {"member": "a charge of −1", "note": "It's rough in r²SCAN and HSE06, for a reason that its own record gives.", "r²SCAN": -14.0, "HSE06": -21.0}]}]}